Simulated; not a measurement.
{"material": "amorphous Nb₀.₈Sn₀.₂O₂.₄ on GaN", "family": "amorphous insulators on GaN and silicon carbide", "design": {"channel": "GaN", "host": "Nb", "guest": "Sn", "share": 0.2, "nitrogen": 0}, "what": "band alignment of amorphous Nb₀.₈Sn₀.₂O₂.₄ on GaN(0001)", "method": "The line-up is the mean of 10 stacks in r²SCAN, and the insulator's edges are the median of 6 vibrating cells in dielectric-dependent PBE0. All were quenched with the learned potential PET-MAD. The channel's edges are HSE06's, with spin–orbit coupling. The code is our DFT code, but for the channel's lattice and spin–orbit shift and the permittivity, which are VASP's. The interfaces are abrupt, with no interlayer. A stack has a gap if r²SCAN gives it over 0.3 eV at its one k-point. The others are averaged in, and the barriers are unsound if they are the majority. The optical permittivity is from r²SCAN in VASP.", "check_against_measurements": {"summary": "Barriers for holes were compared with 18 photoemission values from three groups, mostly of simple oxides on GaN. A change of insulator within one group's values was 0.63 eV off, against 1.03 eV for predicting no change, but among the metal oxides alone it was hardly better than predicting no change. Barriers for electrons failed the same check (1.6 eV off, no better than no change), and oxynitrides, the interface's own dipole and the other properties are unchecked.", "properties": {"barrier for holes": {"bar": "missed, with an error in a change of 0.63 eV, where 0.5 was allowed and predicting no change gives 1.03", "least_change_taken_as_resolved": "0.65 eV"}}, "failed": {"barrier for electrons": "an error in a change of 1.63 eV, against a bar of 0.50 and 1.60 for predicting no change"}}, "known_limit": "Against 12 measured cases on GaN and SiC, ten of this method's conduction edges were within about 0.8 eV, as often high as low. MgO's was about 3 eV too low, and that of an oxide of Al and Ti 1.5 eV too high. So a change in the barrier for electrons between insulators was no better than predicting none.", "caveats": ["By our own rule, a cell is partly crystallised if its cations' strongest Bragg peak is over half a perfect crystal's. Glassy ones have 0.15 to 0.4 of it, and some lie between.", "The hybrid's gaps of these glasses can miss those of real films by about 2 eV either way. Silica's is 9.9 eV against a measured 8.9 (Afanas'ev and Stesmans, 2000), and MgO's barriers on GaN are 2.3 eV for holes and 0.1 for electrons, against a measured 1.2 and 2.8 (Supardan and colleagues, 2019)."], "percent_of_stacks_with_a_gap": 90.0, "channel_gap_ev": 3.154, "values": {"electron_barrier_ev": 0.661, "hole_barrier_ev": 1.47, "insulator_gap_ev": 5.285}, "standard_errors_of_sampling": {"electron_barrier_ev": 0.069, "hole_barrier_ev": 0.088, "insulator_gap_ev": 0.103}, "partly_crystallised_but_counted_with_the_rest": {"stacks": "0 of 10", "cells_of_the_glass": "0 of 6"}, "definitions": "The barrier for holes is the channel's valence edge less the insulator's, and that for electrons is the insulator's conduction edge less the channel's. By our own rule, the glass's valence edge passes over one filled level for every 20 anions, which in oxides usually puts it 0.2 to 0.7 eV under the highest, and with nitrogen can put it further. Its conduction edge passes over up to as many empty levels that are spread over fewer than ten atoms.", "run_times": ["r²SCAN and HSE06 on the channel's crystal in our DFT code (4 atoms): 11 s on 16 vCPUs (Intel Xeon).", "melt, quench and vibrations of the glass with PET-MAD, 6 runs (102 atoms): 1,233 to 1,827 s each on 4 vCPUs (AMD EPYC, Intel Xeon).", "r²SCAN relaxation of the glass in our DFT code, 6 runs (102 atoms): 348 to 1,288 s each on 16 vCPUs (Intel Xeon).", "levels of the glass in our DFT code, once with HSE06 and twice with dielectric-dependent PBE0, 6 runs (102 atoms): 369 to 899 s each on 16 vCPUs (Intel Xeon).", "melt and quench of the insulator on the channel with PET-MAD, 10 runs (279 atoms): 1,299 to 2,410 s each on 16 vCPUs (AMD EPYC).", "r²SCAN relaxation of the stack in our DFT code, 10 runs (369 atoms): 455 to 1,884 s each on 16 vCPUs (Intel Xeon)."]}